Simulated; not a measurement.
{"material": "La(111) on W-ended W₂B(001) (CuAl₂ structure)", "family": "metal films on borides", "design": {"metal": "La(111)", "substrate": "W2B(001):W"}, "interface": "La(111) on W-ended W₂B(001) (CuAl₂ structure)", "metal_structure": "fcc", "model": "A clean film on a clean face, at 0 K. It is strained to a common cell with at least six of its atoms to a layer, and never to a smaller one or a multiple of that, even where the two lattices match, so it usually meets the face at many different sites. The work of adhesion is the work to part them, or twice the metal's surface energy if that is less. The contact angle follows from it by the Young–Dupré equation.", "method": "r²SCAN+rVV10 with PAW at 450 eV, in the DFT code. The learned potential PET-MAD searched for the face's reconstruction and the film's placing, and DFT relaxed the lowest that it found, with the ceramic's lower half held and the film's outer layers rigid. There is no dipole correction. Each material's crystal and surface energy, and an insulator's band edges, were calculated once beforehand, and aren't among this design's timed runs.", "check_against_measurements": {"summary": "The work of adhesion was compared with published wetting, mostly read at second hand (Samsonov 1973, Passerone 2006 and 2007, and others). Nearly all is of liquid drops, whose works were divided by 0.78, the median ratio of the liquids' measured tensions to the calculated surface energies. On 18 pairs, changes were 1.21 J/m² off, against 1.36 for predicting none. All 18 were calculated to wet fully, though 13 were measured at over 90°, perhaps on oxidised faces. Each value is then twice the metal's surface energy, whatever the substrate. With one disputed pair, Cu on TiB₂, the method is no better than predicting no change. The height is unchecked. Those pairs are all on TiB₂, ZrB₂ and HfB₂, so the other borides are unchecked, as are films of Sb, Bi and compounds.", "properties": {"work of adhesion": {"bar": "missed, with an error in a change of 1.21 J/m² where at most 0.45 was allowed, and 55% of signs right where 80% were needed", "least_change_taken_as_resolved": "1.3 J/m²"}}}, "warnings": ["This face's ending names its highest atoms, or an ionic crystal's highest cation, which needn't make up its whole outer plane.", "To fit the cell, the film is strained by over 7% in one direction, far more than a thick film would hold. The work to part is that strained film's, while the metal's surface energy, which sets the contact angle and caps the work of adhesion, is the unstrained one."], "work_of_adhesion_J_per_m2": 1.7, "work_to_part_J_per_m2": 3.28, "work_to_part_before_sides_relax_J_per_m2": 3.56, "work_to_part_by_PET_MAD_J_per_m2": 3.02, "given_back_as_sides_relax_J_per_m2": {"film": 0.14, "ceramic": 0.13}, "contact_angle_degrees": 0, "metal_surface_energy_J_per_m2": 0.85, "ceramic_surface_energy_mean_of_both_faces_J_per_m2": 3.58, "first_layer_above_highest_ceramic_atom_angstrom": 2.48, "first_layer_to_nearest_ceramic_atom": {"La–W": {"least_angstrom": 2.82, "mean_angstrom": 2.96, "film_atoms": 8, "film_atoms_near_the_least": 8, "near_means_within_angstrom": 0.35}, "La–B": {"least_angstrom": 3.28, "mean_angstrom": 3.96, "film_atoms": 8, "film_atoms_near_the_least": 2, "near_means_within_angstrom": 0.35}}, "in_the_top_angstrom_of_a_cell_of_the_bare_face": "4 W and 1 B", "area_angstrom2": 92.4, "film_principal_strains": [0.0612, -0.0809], "angle_as_laid_between_film_shortest_in_plane_bond_and_face_shortest_repeat_degrees": 11.3, "k_mesh": [4, 2, 1], "crystals": ["W₂B is indexed in I4/mcm, with a = 5.551 Å, c = 4.748 Å, as DFT relaxed it. It started from the Crystallography Open Database's entry 1511333, which PET-MAD relaxed first."], "structure_relaxed_by_PET_MAD": {"cell_angstrom": [[5.551, 5.551, 0.0], [-5.551, 11.102, 0.0], [0.0, 0.0, 30.618]], "elements": ["W", "W", "W", "W", "W", "W", "W", "W", "W", "W", "W", "W", "B", "B", "B", "B", "B", "B", "W", "W", "W", "W", "W", "W", "W", "W", "W", "W", "W", "W", "B", "B", "B", "B", "B", "B", "W", "W", "W", "W", "W", "W", "W", "W", "W", "W", "W", "W", "B", "B", "B", "B", "B", "B", "W", "W", "W", "W", "W", "W", "W", "W", "W", "W", "W", "W", "B", "B", "B", "B", "B", "B", "La", "La", "La", "La", "La", "La", "La", "La", "La", "La", "La", "La", "La", "La", "La", "La", "La", "La", "La", "La", "La", "La", "La", "La", "La", "La", "La", "La", "La", "La", "La", "La"], "positions_angstrom": [[-1.143, 9.27, 13.364], [-1.033, 14.824, 13.343], [-0.952, 3.515, 13.289], [1.074, 12.989, 13.34], [1.185, 1.893, 13.395], [0.854, 7.424, 13.32], [-3.75, 10.095, 13.394], [1.846, 4.576, 13.294], [1.983, 9.907, 13.352], [-1.949, 6.464, 13.287], [-1.744, 12.167, 13.384], [3.527, 6.634, 13.324], [-2.769, 8.332, 12.028], [-2.757, 13.889, 12.026], [2.745, 8.302, 11.929], [-0.028, 16.709, 12.426], [-0.05, 5.509, 12.342], [0.074, 11.06, 12.469], [1.8, 12.017, 10.988], [-3.735, 12.018, 10.992], [1.791, 6.453, 10.968], [-1.802, 10.2, 10.996], [3.752, 4.639, 10.986], [-1.812, 4.637, 10.963], [-0.919, 7.362, 10.959], [-0.908, 12.899, 11.006], [4.644, 7.364, 10.981], [-4.631, 9.312, 11.014], [0.924, 3.738, 10.955], [0.892, 9.297, 10.973], [0.009, -0.003, 9.728], [-0.004, 5.547, 9.738], [-0.004, 11.107, 9.712], [-2.783, 8.334, 9.872], [2.788, 2.77, 9.867], [2.768, 8.32, 9.892], [-0.943, 9.269, 8.586], [-0.943, 14.82, 8.586], [-0.943, 3.718, 8.586], [0.943, 12.934, 8.586], [0.943, 1.833, 8.586], [0.943, 7.384, 8.586], [-3.718, 10.159, 8.586], [1.833, 4.608, 8.586], [1.833, 10.159, 8.586], [-1.833, 6.494, 8.586], [-1.833, 12.044, 8.586], [3.718, 6.494, 8.586], [-2.776, 8.326, 7.439], [2.775, 2.775, 7.439], [2.775, 8.326, 7.439], [0.0, 0.0, 7.448], [0.0, 5.551, 7.448], [0.0, 11.102, 7.448], [1.818, 12.063, 6.24], [-3.732, 12.063, 6.24], [1.818, 6.512, 6.24], [-1.818, 10.14, 6.24], [3.733, 4.589, 6.24], [-1.818, 4.589, 6.24], [-0.961, 7.369, 6.24], [-0.961, 12.92, 6.24], [4.59, 7.369, 6.24], [-4.589, 9.283, 6.24], [0.961, 3.732, 6.24], [0.961, 9.283, 6.24], [-5.551, 11.101, 5.51], [0.0, 5.55, 5.51], [0.0, 11.101, 5.51], [-2.775, 8.326, 5.5], [-2.775, 13.877, 5.5], [2.776, 8.326, 5.5], [7.753, 13.151, 16.075], [4.755, 10.502, 15.852], [6.286, 16.384, 15.741], [3.785, 13.495, 15.94], [0.12, 13.948, 16.134], [2.81, 16.8, 16.112], [5.213, 6.239, 15.778], [7.95, 9.215, 15.966], [8.907, 10.783, 18.832], [5.988, 8.238, 18.848], [2.862, 8.82, 19.114], [5.56, 11.808, 19.082], [2.278, 12.403, 18.936], [4.935, 15.274, 18.952], [1.361, 15.882, 19.225], [4.221, 18.712, 18.97], [5.12, 3.851, 22.098], [7.895, 6.626, 22.098], [4.426, 7.32, 22.098], [7.201, 10.096, 22.098], [3.732, 10.79, 22.098], [6.507, 13.565, 22.098], [3.038, 14.259, 22.098], [5.814, 17.034, 22.098], [7.895, 12.177, 25.118], [5.12, 9.402, 25.118], [7.201, 15.647, 25.118], [4.426, 12.871, 25.118], [0.957, 13.565, 25.118], [3.732, 16.34, 25.118], [5.814, 5.933, 25.118], [8.589, 8.708, 25.118]]}, "structure_relaxed_by_DFT": {"cell_angstrom": [[5.551, 5.551, 0.0], [-5.551, 11.102, 0.0], [0.0, 0.0, 30.618]], "elements": ["W", "W", "W", "W", "W", "W", "W", "W", "W", "W", "W", "W", "B", "B", "B", "B", "B", "B", "W", "W", "W", "W", "W", "W", "W", "W", "W", "W", "W", "W", "B", "B", "B", "B", "B", "B", "W", "W", "W", "W", "W", "W", "W", "W", "W", "W", "W", "W", "B", "B", "B", "B", "B", "B", "W", "W", "W", "W", "W", "W", "W", "W", "W", "W", "W", "W", "B", "B", "B", "B", "B", "B", "La", "La", "La", "La", "La", "La", "La", "La", "La", "La", "La", "La", "La", "La", "La", "La", "La", "La", "La", "La", "La", "La", "La", "La", "La", "La", "La", "La", "La", "La", "La", "La"], "positions_angstrom": [[-1.138, 9.261, 13.351], [-1.055, 14.822, 13.311], [-0.902, 3.523, 13.202], [1.078, 12.968, 13.306], [1.288, 1.968, 13.434], [0.822, 7.387, 13.299], [-3.717, 10.132, 13.349], [1.838, 4.632, 13.216], [2.013, 9.857, 13.342], [-1.93, 6.437, 13.266], [-1.721, 12.145, 13.323], [3.538, 6.654, 13.323], [-2.773, 8.33, 12.033], [-2.75, 13.901, 11.984], [2.75, 8.294, 11.913], [-0.021, 16.725, 12.467], [-0.066, 5.505, 12.269], [0.098, 11.043, 12.48], [1.787, 12.015, 10.976], [-3.762, 12.034, 11.004], [1.784, 6.452, 10.956], [-1.785, 10.189, 11.0], [3.77, 4.647, 10.966], [-1.82, 4.638, 10.933], [-0.92, 7.361, 10.959], [-0.9, 12.897, 10.979], [4.642, 7.345, 10.967], [-4.636, 9.326, 11.01], [0.921, 3.735, 10.921], [0.894, 9.31, 10.974], [0.015, -0.001, 9.729], [-0.006, 5.558, 9.736], [-0.005, 11.104, 9.722], [-2.79, 8.336, 9.88], [2.796, 2.766, 9.877], [2.763, 8.318, 9.886], [-0.943, 9.269, 8.586], [-0.943, 14.82, 8.586], [-0.943, 3.718, 8.586], [0.943, 12.934, 8.586], [0.943, 1.833, 8.586], [0.943, 7.384, 8.586], [-3.718, 10.159, 8.586], [1.833, 4.608, 8.586], [1.833, 10.159, 8.586], [-1.833, 6.494, 8.586], [-1.833, 12.044, 8.586], [3.718, 6.494, 8.586], [-2.776, 8.326, 7.439], [2.775, 2.775, 7.439], [2.775, 8.326, 7.439], [0.0, 0.0, 7.448], [0.0, 5.551, 7.448], [0.0, 11.102, 7.448], [1.818, 12.063, 6.24], [-3.732, 12.063, 6.24], [1.818, 6.512, 6.24], [-1.818, 10.14, 6.24], [3.733, 4.589, 6.24], [-1.818, 4.589, 6.24], [-0.961, 7.369, 6.24], [-0.961, 12.92, 6.24], [4.59, 7.369, 6.24], [-4.589, 9.283, 6.24], [0.961, 3.732, 6.24], [0.961, 9.283, 6.24], [-5.551, 11.101, 5.51], [0.0, 5.55, 5.51], [0.0, 11.101, 5.51], [-2.775, 8.326, 5.5], [-2.775, 13.877, 5.5], [2.776, 8.326, 5.5], [7.679, 13.162, 16.03], [4.763, 10.335, 15.815], [6.281, 16.301, 15.688], [3.776, 13.416, 15.967], [0.361, 14.054, 16.003], [2.943, 16.976, 16.064], [5.199, 6.189, 15.736], [8.008, 9.362, 15.983], [8.803, 10.834, 19.034], [6.2, 8.221, 19.059], [2.888, 8.903, 19.233], [5.657, 11.877, 19.185], [2.056, 12.196, 19.081], [4.704, 15.174, 19.148], [1.268, 15.767, 19.224], [4.383, 18.738, 19.194], [4.978, 3.898, 22.111], [7.753, 6.673, 22.111], [4.284, 7.367, 22.111], [7.06, 10.142, 22.111], [3.59, 10.836, 22.111], [6.366, 13.612, 22.111], [2.896, 14.306, 22.111], [5.672, 17.081, 22.111], [7.753, 12.224, 25.131], [4.978, 9.449, 25.131], [7.059, 15.693, 25.131], [4.284, 12.918, 25.131], [0.815, 13.612, 25.131], [3.59, 16.387, 25.131], [5.672, 5.979, 25.131], [8.447, 8.755, 25.131]]}, "work_of_adhesion_is_capped": "The calculated work to part is larger than the metal's own work of cohesion, so the work of adhesion is the latter. The work to part is the interface's, and a margin of under about 0.1 J/m² doesn't settle which would break first.", "run_times": ["search of a film's placings with PET-MAD (104 atoms): 105 s on 16 vCPUs (AMD EPYC).", "r²SCAN+rVV10 relaxation of a slab, 5 runs (32 to 104 atoms): 121 to 1,023 s each on 16 vCPUs (Intel Xeon)."]}